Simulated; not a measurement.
{"formula": "HfCo2", "space_group": "Fd-3m", "property": "relaxed structure and ground state", "method": {"name": "MS2", "program": "VASP 6.6.1", "in_general": "The crystal is relaxed with density functional theory in VASP, a plane-wave PAW code, using MS2, a meta-GGA functional, with spin. DFT starts from a learned potential's guess (PET-MAD or PET-OMat) where that lies near the starting structure, and from the starting structure too where the guess goes far. A few collinear magnetic orders are tried wherever a moment survives, and the relaxation keeps the starting symmetry unless such an order lowers it. All this is at 0 K, for perfectly ordered crystals, without zero-point energy, spin–orbit coupling, a Hubbard U or long-range dispersion forces. VASP gives the energies, forces and stresses, and our own optimiser moves the atoms and the cell, with the stress corrected for the finite cutoff. In our tests, runs on one structure settled in states up to 0.17 eV per atom apart, and volumes were up to 8% too small.", "caveats": ["In our tests on magnetic metals, MS2's runs in VASP on one structure settled in states up to 0.17 eV per atom apart."]}, "structure": {"origin_choice": 2, "cell": {"a": 6.851}, "sites": [["Hf", "8a", 0.125, 0.125, 0.125], ["Co", "16d", 0.5, 0.5, 0.5]], "relaxed_in": "MS2", "starting_structure": "a measured one from the Crystallography Open Database", "before_relaxation": {"space_group": "Fd-3m", "origin_choice": 2, "cell": {"a": 6.898}, "sites": [["Hf", "8a", 0.125, 0.125, 0.125], ["Co", "16d", 0.5, 0.5, 0.5]]}}, "values": {"volume_Å3_per_atom": 13.4, "density_g_per_cm3": 12.24, "formation_energy_eV_per_atom": -0.35, "band_gap_eV": 0.0, "magnetic_order": "ferromagnetic", "net_spin_moment_μB_per_formula_unit": 1.81, "largest_atomic_spin_moment_μB": 0.96}, "measured": ["Measured at an unlisted temperature: a = 6.898 Å (Buschow et al., Journal of the Less-Common Metals 59, 61, 1978; COD 1524140). The relaxed volume is 2.0% smaller."], "notes_on_the_results": {"notes": ["Relaxed HfCo₂: space group Fd-3m, 6 atoms in the primitive cell, 13.40 Å³ per atom, 12.24 g/cm³", "Neighbours: Hf has 12 Co at 2.84 Å and 4 Hf at 2.97 Å. Co has 6 Co at 2.42 Å and 6 Hf at 2.84 Å [icosahedron].", "Formation energy: −0.350 eV per atom, from hcp Hf (space group P6_3/mmc) and ferromagnetic fcc Co (space group Fm-3m, not its usual form).", "Magnetism: ferromagnetic, with a net moment of 1.81 μB per formula unit (μ₀M = 0.524 T). The moments within atomic spheres, whose radii are about 0.4 of each atom's shortest bond and so grow with it, are Hf −0.08, Co 0.96 μB.", "This is the lowest state found from six collinear starts. On the structure relaxed from parallel spins, rougher runs with fewer k-points give the states these energies in meV per Co, by the share of Co–Co pairs that are opposed: parallel, 0; 1/4 at 2.40 Å and half at 4.16 Å, +109; 2/3 at 2.40 Å and 2/3 at 4.16 Å (0.8 μB on Co), +127; 1/3 at 2.40 Å and 2/3 at 4.16 Å, +147. With each relaxed and with the full k-points, the best other state lies 58 meV per Co higher. The list leaves out further states, from +195 up.", "Band gap (MS2): none, so it is a metal. Its electrons could fill whole bands, but these overlap the next by at least 1.00 eV. The density of states at the Fermi level, averaged over about 0.1 eV, is 0.30 per eV per atom. Its spin polarisation is 16%, in favour of the majority spin."]}, "run_times": {"this_calculation": ["VASP, MS2 single point, 9 runs: from 3.6 min (6 atoms, 7×7×7 k-mesh, light settings) to 71 min (12 atoms, 216 k-points, spin-polarised, light settings) on 4 vCPUs (AMD EPYC), summing to 2.7 h.", "VASP, MS2 single point, 3 runs (spin-polarised): from 7.0 min (6 atoms, 600 k-points) to 2.8 h (12 atoms, 256 k-points, light settings) on 16 vCPUs, summing to 3.5 h.", "The learned potential PET-OMat, finite-difference Hessian to precondition DFT's relaxation, 5 runs: from 5 s to 13 s (both of those: 6 atoms) on 4 vCPUs (AMD EPYC), summing to 50 s.", "VASP, MS2 relaxation, 4 runs (6 atoms, spin-polarised): from 9.3 min (8×8×8 k-mesh, 3 steps) to 2.3 h (6×6×6 k-mesh, 5 steps) on 16 vCPUs (AMD EPYC), summing to 2.9 h.", "VASP, MS2 relaxation, with its SCF unconverged, 2 runs (12 atoms, 108 k-points, spin-polarised): 3.5 to 3.9 h each on 16 vCPUs (AMD EPYC).", "VASP, check of an input that wasn't run, unfinished: 2 s on 16 vCPUs (AMD EPYC).", "VASP, MS2 single point with band energies (6 atoms, 8×8×8 k-mesh, bands at 68 k-points, spin-polarised): 6.1 min on 16 vCPUs (Intel Xeon).", "Together these used 233 vCPU-hours."]}}